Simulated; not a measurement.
{"formula": "C16H20CuMo6N6O22", "space_group": "P-1", "property": "Bader charges", "method": {"name": "r²SCAN+rVV10, with Bader's analysis of the density", "program": "our DFT code", "known_error": "In our tests on over 100 crystals, our DFT code's and VASP's mean charges of an element differed by 0.01 e in the median, and by about 0.3 e at most, in perchlorates, where our DFT code's match a calculation with all the electrons."}, "notes": ["Sites are numbered by element in the order of the structure's list, and are given only where an element's atoms differ by 0.05 e or more.", "A Bader charge is not an oxidation state: in a salt it's usually smaller, and in an alloy it also counts how the atoms share the space.", "Our own script averages the atoms' charges, and gives any maximum of the density on a bond between two like atoms of a non-metal or metalloid to those atoms.", "The remaining notes are on the crystal's structure and ground state.", "r²SCAN binds monovalent Cu in oxides too weakly against divalent Cu and the metal, by about 0.1 eV for each Cu atom in our test against measurement. So it makes Cu₂O unstable against CuO and Cu, though the real one is stable.", "Without a U, the gap in r²SCAN+rVV10 of a compound with moments on an open d shell can be several times too narrow.", "r²SCAN+rVV10 can choose the wrong magnetic order, or give one to a crystal that really has none."], "caution": "The crystal's structure or ground state is in some doubt; see the notes after the results.", "values": {"mean_charges_e": {"Cu": 1.32, "Mo": 2.78, "C": 0.25, "O": -1.03, "N": -0.97, "H": 0.32}, "charges_of_unlike_sites_e": {"C1": 0.48, "C2": 0.03, "C3": 0.45, "C4": -0.02, "C5": 0.52, "C6": 0.02, "C7": 0.03, "C8": 0.51, "O1": -0.85, "O2": -0.96, "O3": -1.19, "O4": -1.15, "O5": -1.16, "O6": -1.22, "O7": -0.95, "O8": -0.91, "O9": -0.88, "O10": -0.9, "O11": -1.14, "N1": -0.74, "N2": -0.82, "N3": -1.34, "H1": 0.52, "H2": 0.14, "H3": 0.15, "H4": 0.18, "H5": 0.12, "H6": 0.65, "H7": 0.52, "H8": 0.12, "H9": 0.63, "H10": 0.16}, "mean_basin_volumes_Å3": {"Cu": 8.8, "Mo": 9.2, "C": 10.4, "O": 15.4, "N": 12.1, "H": 4.1}}, "structure": {"cell": {"a": 7.606, "b": 9.802, "c": 10.322, "alpha": 106.11, "beta": 92.3, "gamma": 98.62}, "sites": [["Cu", "1a", 0, 0, 0], ["Mo", "2i", 0.0072, 0.8996, 0.6148], ["Mo", "2i", 0.3031, 0.1963, 0.6412], ["Mo", "2i", 0.491, 0.077, 0.359], ["C", "2i", 0.1542, 0.7247, 0.8856], ["C", "2i", 0.1705, 0.6103, 0.2955], ["C", "2i", 0.1841, 0.6463, 0.0657], ["C", "2i", 0.2133, 0.6156, 0.9289], ["C", "2i", 0.2186, 0.5393, 0.3855], ["C", "2i", 0.2254, 0.5726, 0.1642], ["C", "2i", 0.3254, 0.461, 0.128], ["C", "2i", 0.373, 0.3959, 0.2229], ["O", "2i", 0.0008, 0.7203, 0.5918], ["O", "2i", 0.0208, 0.0314, 0.2145], ["O", "2i", 0.0471, 0.128, 0.593], ["O", "2i", 0.2542, 0.9568, 0.6191], ["O", "2i", 0.2607, 0.0922, 0.4146], ["O", "2i", 0.2545, 0.1059, 0.0134], ["O", "2i", 0.3096, 0.235, 0.8154], ["O", "2i", 0.3329, 0.3599, 0.6076], ["O", "2i", 0.4264, 0.7451, 0.6201], ["O", "2i", 0.449, 1.0042, 0.187], ["O", "2i", 0.4817, 0.8737, 0.4028], ["N", "2i", 0.0921, 0.8163, 0.9882], ["N", "2i", 0.1091, 0.7668, 0.0957], ["N", "2i", 0.3198, 0.4367, 0.348], ["H", "2i", 0.0778, 0.8281, 0.1859], ["H", "2i", 0.0917, 0.6948, 0.3296], ["H", "2i", 0.1516, 0.7398, 0.7861], ["H", "2i", 0.1803, 0.5627, 0.4878], ["H", "2i", 0.2662, 0.5249, 0.8681], ["H", "2i", 0.2925, 0.1348, 0.9336], ["H", "2i", 0.3567, 0.3882, 0.4186], ["H", "2i", 0.3657, 0.4236, 0.0265], ["H", "2i", 0.3429, 0.0577, 0.0454], ["H", "2i", 0.4538, 0.3122, 0.2038]], "relaxed_in": "r²SCAN+rVV10", "starting_structure": "a measured one from the Crystallography Open Database"}, "ground_state": {"method": "r²SCAN+rVV10", "program": "our DFT code", "energy_above_hull_meV_per_atom": 165, "magnetic_order": "ferromagnetic", "kind_of_order_is_decided_in_this_method": false}, "notes_on_the_results": {"notes": ["The remaining notes are on the crystal's structure and ground state.", "The magnetic order is undecided, since the lowest states are too close to rank with confidence. The spins lie 7.6 Å or more apart and hardly couple, so they would be paramagnetic at all but the lowest temperatures."]}, "run_times": {"this_property": ["Our DFT code, r²SCAN+rVV10 single point with Bader charges (71 atoms, 64 k-points, spin-polarised): 3.9 min on 16 vCPUs (AMD EPYC)."]}}